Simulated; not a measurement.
{"formula": "Rb2BiMoO4(PO4)", "space_group": "Ibca", "property": "elastic stiffness", "method": {"name": "r²SCAN, from the stresses under strains of about 1% with the atoms relaxed, at 0 K", "program": "dft", "known_error": "In our tests of r²SCAN on semiconductors and insulators without moments, the bulk modulus was typically 6% from the measured one (167 crystals), and the shear modulus 4%, mostly too high (57)."}, "notes": ["The constants are the independent ones, in Voigt's notation, with x along a and y in the plane of a and b.", "The first three moduli are a polycrystal's, as Hill's means of Reuss's and Voigt's bounds, and they give the sound speeds and the Debye temperature. The hydrostatic bulk modulus is a single crystal's, in the limit of zero pressure. The minimum conductivity is Cahill's estimate of what vibrations alone would carry in the same solid fully disordered, at high temperature, and isn't the crystal's.", "An elastically stable crystal can still have unstable vibrations.", "The values leave out spin–orbit coupling.", "The remaining notes are on the crystal's structure and ground state.", "With spin–orbit coupling a gap in r²SCAN is usually too narrow, so it needn't be nearer the real one than the gap without."], "caution": "Some of these results are doubtful; see the notes after them.", "values": {"bulk_modulus_GPa": 50.6, "shear_modulus_GPa": 19.6, "young_modulus_GPa": 52.0, "poisson_ratio": 0.33, "elastically_stable": true, "elastic_constants_GPa": {"C11": 109, "C12": 38.1, "C13": 22.6, "C22": 112, "C23": 21.8, "C33": 79.5, "C44": 10.0, "C55": 8.8, "C66": 24.0}, "density_g_per_cm3": 4.63, "hydrostatic_bulk_modulus_GPa": 49.5, "bulk_modulus_bounds_GPa": [49.5, 51.7], "shear_modulus_bounds_GPa": [16.0, 23.1], "universal_anisotropy_index": 2.2, "bulk_over_shear_modulus": 2.59, "young_moduli_along_x_y_z_GPa": [93.1, 95.8, 72.9], "linear_compressibilities_along_x_y_z_per_TPa": [5.33, 5.26, 9.62], "longitudinal_sound_speed_km_per_s": 4.07, "transverse_sound_speed_km_per_s": 2.05, "mean_sound_speed_km_per_s": 2.3, "debye_temperature_K": 264, "minimum_lattice_thermal_conductivity_W_per_m_K": 0.67}, "structure": {"cell": {"a": 7.096, "b": 12.512, "c": 20.505}, "sites": [["Rb", "16f", 0.0352, 0.0829, 0.1572], ["Bi", "8d", 0.25, 0.3313, 0], ["Mo", "8e", 0, 0.25, 0.3371], ["P", "8d", 0.25, 0.0728, 0], ["O", "16f", 0.0604, 0.1397, 0.7885], ["O", "16f", 0.0814, 0.15, 0.0101], ["O", "16f", 0.2012, 0.2175, 0.3859], ["O", "16f", 0.224, 0.0008, 0.5594]], "relaxed_in": "r²SCAN", "starting_structure": "a calculated one from the Materials Project"}, "ground_state": {"method": "r²SCAN", "program": "dft", "energy_above_hull_meV_per_atom": 0, "magnetic_order": "none"}, "notes_on_the_results": {"notes": ["The crystal is so anisotropic that its polycrystal's shear modulus, and what follows from that, is only a rough guide.", "The remaining notes are on the crystal's structure and ground state.", "The ground state's band edges weren't searched for again with spin–orbit coupling, so its gap with that may be too wide.", "Without spin–orbit coupling, a wide gap in r²SCAN of an oxide of Bi is typically within about 10% of the measured edge of absorption."]}, "run_times": {"this_property": ["r²SCAN relaxation in a fixed cell for the elastic constants, 7 runs (52 atoms, 24 k-points): from 40 s (5 steps) to 96 s (6 steps) on 16 vCPUs (Intel Xeon), summing to 8.4 min."]}}